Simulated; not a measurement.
{"film": "amorphous In–Ga oxide (In:Ga = 1:1)", "defect": "an added H₂ molecule", "series": "H₂ molecules in amorphous In–Ga oxide (In:Ga = 1:1), from site to site", "method": "Plane-wave PAW DFT in our DFT code, at the one k-point (¼, ¼, ¼) and at the film's own fixed lattice. r²SCAN found the structures, with the middle of a smooth cutoff at 330 eV in the searches and then at 540 eV. HSE06, DD-PBE0 and HISS are single points at those structures, at 510 eV. DD-PBE0 has 1/ε∞ = 0.275 of exact exchange, by the film's calculated ε∞, and HISS is a double range-separated hybrid. An even number of electrons was relaxed without spin, and then tested for a lower magnetic state in r²SCAN, but in the hybrids only at saddles with a narrow gap. \"HSE06, relaxed\" is no single point, but has each structure converged again in HSE06. At each charge DFT relaxed starting structures about the site, and for a full shell that stayed there a learned potential proposed more. The lowest form at the site was taken, which needn't be the lowest in the cell. Where hops were searched, it then settled, step by step, into any lower minimum that it reaches with its electrons kept, either over less than 0.2 eV or, if that minimum is no hop away, by a way no higher than its lowest hop. Values are for the settled form unless they say otherwise. Only intact H₂ was searched, and a split pair may lie lower. Its turning is treated as a harmonic vibration, which is crude in a wide void. A formation energy has the Fermi level at the conduction edge, counts O from ½O₂ and H from ½H₂ at rest, and has Kumagai and Oba's correction for a charge's images. A level (q/q′) is the Fermi level at which those charges tie. Levels are counted from the same method's conduction edge in the perfect cell, with its atoms at rest, so a negative one is in the gap and a positive one in the band. That edge is at Γ, from a 2×2×2 mesh. Electrons that spread over more than a quarter of the atoms are the band's, and give no value. Atoms' shares and charges, lengths and harmonic wavenumbers are r²SCAN's. A free energy adds the ideal gas and three modes for each atom that comes or goes, and no other change in the film's vibrations or edges. To see whether the glass itself had relaxed, each full shell's form was undone, with any missing O put back in the best of up to 25 holes. A form one hop away wasn't, and may include such a gain. It's the end of one of the lowest few hops, and others may end lower. In, Ga and Zn count as bonded to O within 2.65, 2.35 and 2.5 Å, and to H within 2.45, 2.2 and 2.25. A bond to O is broken or made if it passes that by 0.15 Å on both sides. Coordinates are in Å from the O, the vacant site, the H or the middle of two H.", "film's_making": "The film is modelled by 8 cubic, periodic and stoichiometric cells of 180 atoms, with no surface and no hydrogen of their own. A learned potential cooled each from a melt, at 10 K/ps from 1,900 to 700 K, at no pressure. r²SCAN relaxed the cells to zero pressure, though a cube keeps a shear stress of about 1 GPa, and aged them: it put a vacancy (neutral, and +2) or a proton at each O, or a hydride beside each metal atom, relaxed, undid that and relaxed again, and kept any form that was over 0.04 eV lower with no O–O or metal–metal bond. A wider search can still find lower ones. A sputtered or ALD film isn't made so, and its structure may differ.", "known_errors": "At 34 sites r²SCAN's search was repeated with twice the effort and another seed. Of their 60 forms, 49 kept their energy within 0.05 eV. Seven came out lower, by up to 0.4 eV (about 30% of r²SCAN's gap), and four higher, by up to 0.75. Forms in five compositions were relaxed again in cells eight times as large, in r²SCAN at the lower cutoff and with no new search. Some bare vacancies then gave their electrons to the band, and fell by 0.4 to 1.5 eV (30% of r²SCAN's gap or more), so the small cell can hold forms that a film wouldn't. They were all three neutral ones whose filled level lay within 0.3 eV of the conduction edge, three of 13 from there to 0.7, and seven of nine at +1 within 0.6, but none of 13 deeper forms. With electrons kept at the defect, 39 levels moved by 0.05 eV (root mean square; 4% of that gap), and 81 formation energies by 0.06, but 20 others, in which more than five atoms move over 0.5 Å, by 0.18 (15%). At the same structures, 16 r²SCAN levels differed in VASP by 0.04 eV, and 40 formation energies by 0.07 (root mean squares; 3 and 5% of the gap). From each method's conduction edge, 29 levels lay on average 0.57 eV higher in r²SCAN than in the RPA with G₀W₀'s edge, and 0.40 higher in HSE06 (19 and 14% of G₀W₀'s gap). DD-PBE0's and HISS's differed from the RPA's by 2 and 5% of it (root mean squares), though their gaps are 17% wider.", "lab_check": "We found no measured energy of H₂ in such a film, so that is unchecked. In crystalline ZnO, r²SCAN's harmonic H–H stretch was 1.4% under the one that measured lines imply.", "cell": {"atoms": "In36 Ga36 O108", "side_Å": 13.2, "film's_density_g/cm³": 6.02}, "site": "cell 3, site 175, an O that was chosen beside its cell's widest void", "cell's_gap_eV": {"r²SCAN": 1.75, "HSE06": 2.8, "DD-PBE0": 3.75, "HISS": 3.79, "HSE06, relaxed": 2.83}, "charges": [{"charge": "0", "starting_structures": "33, of which 2 went to another place or bonding", "hydrogen_is": "H₂", "hydrogen": [{"nearest_O_Å": 2.493, "other_H_Å": 0.747, "Bader_charge_e": 0.03}, {"nearest_O_Å": 2.511, "other_H_Å": 0.747, "Bader_charge_e": -0.03}], "from_the_chosen_site_Å": 2.6, "film's_change": {"furthest_move": "O by 0.05 Å"}, "atoms_within_3.5_Å_xyz": "H 0.28 -0.14 -0.21; H -0.28 0.14 0.21; O 2.35 -0.53 1.12; Ga 1.56 0.86 1.98; O -0.06 0.33 2.70; O -0.56 1.48 -2.32; O -2.73 -0.31 0.65; In -2.46 0.47 -1.30; O 2.37 -0.28 -1.58; O -1.51 -1.21 -2.23; O -0.94 -2.79 0.39; O -1.82 2.33 -0.23; O 1.44 2.57 1.20; In 1.49 1.19 -2.66; Ga -0.88 -2.79 -1.46; Ga -0.40 3.13 -1.12; Ga -2.49 -2.09 1.08", "H's_wavenumbers_cm⁻¹": [4320, 626, 464, 383, 292, 218], "formation_energy_eV": {"r²SCAN": 0.06, "HSE06": 0.16, "DD-PBE0": 0.15, "HISS": 0.09, "HSE06, relaxed": 0.17}, "a_lower_form_one_hop_away": {"hop": "from H₂ to one H on metal and a hydroxyl", "barrier_in_r²SCAN_eV": 0.39, "formation_energy_eV": {"r²SCAN": -0.05, "HSE06": -0.09, "DD-PBE0": -0.14, "HISS": -0.29, "HSE06, relaxed": -0.08}}, "to_add_for_a_free_energy_eV": {"for its H, against 0.05 bar of H₂": {"100 °C": 0.58, "250 °C": 0.78, "400 °C": 0.98}}}], "note_on_the_runs": "A run of rough relaxations has up to four, with the time of all and the steps of the longest.", "run_times": ["rough r²SCAN relaxations of a search, in our DFT code, 11 runs (180 to 182 atoms): 55 to 467 s each on 8 vCPUs (AMD EPYC).", "relaxations with a learned potential, and not DFT (182 atoms): 9 s on one shared H100.", "r²SCAN relaxation and single point, in our DFT code (182 atoms): 305 s on 8 vCPUs (AMD EPYC).", "single points in HSE06, DD-PBE0, HISS, with the search for lower states, in our DFT code, 2 runs (180 to 182 atoms): 44 to 52 s each on one H200.", "HSE06 relaxation and single point, in our DFT code, 2 runs (180 to 182 atoms): 23 to 28 s each on one H200.", "r²SCAN force constants by finite differences, in our DFT code (182 atoms): 598 s on 8 vCPUs (AMD EPYC).", "the molecule H₂ in each method, in our DFT code (2 atoms): 149 s on 8 vCPUs (AMD EPYC).", "r²SCAN relaxation and single point, in our DFT code (180 atoms): 14 s on one H200.", "single points in r²SCAN, HSE06, DD-PBE0, HISS, with the search for lower states, in our DFT code (180 atoms): 140 s on one H200.", "single points in HSE06, with the search for lower states, in our DFT code (180 atoms): 39 s on one H200."]}